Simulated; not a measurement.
{"formula": "AcPtAl4Si2", "space_group": "P4/mmm", "property": "optical response and colour of a metal", "method": {"name": "r²SCAN", "program": "dft", "known_error": "In our tests on 21 metals, its reflectance near 633 nm missed the measured one by 4 percentage points in the median, but by 19 to 28 in copper, TiN and AuAl₂, and in an earlier test by 38 in VN."}, "notes": ["The spectrum is that of independent particles, without local fields or spin–orbit coupling. The free electrons' damping isn't calculated, but taken as 0.1 eV. The transitions between bands are smeared by 0.1 eV, and their lifetimes, which would smooth peaks and dips, are left out.", "A reflectance is a flat surface's at normal incidence, and the colour is that of its mirror reflection in daylight. They and ε are means over polarisations. The film is free-standing and has that mean ε, and the sunlight is AM1.5G. The sphere is far smaller than the wavelength, and a value for a range is a mean over photon energy.", "The lowest plasmon is taken as the first energy at which ε₁ rises through zero with an ε₂ under 2, or under 5 if that zero is sharp. The strongest peak of energy loss can lie far higher. Over 8 eV ε₁ often grazes zero, so the plasmon can be many eV wide, and another zero could have counted. Its energy hasn't been tested against measurement."], "values": {"unscreened_plasma_energy_of_free_electrons_eV": 4.03, "least_unscreened_plasma_energy_over_polarisations_eV": 2.36, "polarisation_of_plasmon_and_onset": "across c", "lowest_plasmon_eV": 15.25, "interband_onset_eV": null, "reflectance_percent": {"450 nm": 54, "550 nm": 53, "633 nm": 53, "650 nm": 52}, "permittivity_at_633_nm": {"ε1": 9.9, "ε2": 25}, "interband_ε2": {"0.5 eV": 34, "0.75 eV": 22, "1 eV": 19, "1.25 eV": 22, "1.5 eV": 23, "2 eV": 26, "3 eV": 20, "5 eV": 8.7}, "colour_CIELAB": {"L*": 78, "a*": 0, "b*": 0, "C*": 0}, "sunlight_absorbed_by_an_opaque_piece_percent": 45, "daylight_through_a_10_nm_film_percent": 18, "width_of_hyperbolic_range_eV": 0.0, "absorption_of_a_small_sphere_in_water_um2_per_um3": {"400 to 700 nm": 11, "700 to 1350 nm": 4.7}, "mean_interband_ε2_from_800_to_2500_nm": 23}, "structure": {"cell": {"a": 4.377, "c": 7.912}, "sites": [["Ac", "1a", 0, 0, 0], ["Pt", "1b", 0, 0, 0.5], ["Al", "4i", 0, 0.5, 0.3309], ["Si", "2h", 0.5, 0.5, 0.1492]], "relaxed_in": "r²SCAN", "starting_structure": "a guess, made by putting other elements into another crystal's structure, and relaxing or resizing it with learned potentials"}, "ground_state": {"method": "r²SCAN", "program": "dft", "energy_above_hull_meV_per_atom": 0, "magnetic_order": "none"}, "notes_on_the_results": {"notes": ["The free electrons' plasma energy is 4.03 eV (4.6 across c and 2.4 along c). The plasmon is given for light polarised across c, where the crystal conducts best. That polarisation's ε₁ first rises through zero at 1.08 eV, but with an ε₂ of 22 that is too damped to count as a plasmon. The lowest zero that is sharp, or has little loss, is the plasmon at 15.25 eV.", "Up to 8 eV, the mean ε₂ of the transitions between bands has a local peak of 26 at 2.0 eV. For light polarised across c, the ε₂ of the transitions between bands is already over 1 at 0.3 eV, the lowest energy that is looked at, so no onset is given. A clear window, in which it stays under 1 just above the plasmon, is looked for only where the plasmon lies under 5 eV.", "At 633 nm, depending on the polarisation, it reflects 50% across c and 58% along c, a contrast of 8 points.", "The absorption of a small sphere of it in water has no strong, clear peak between 0.5 and 5 eV, but rises to 53 μm² per μm³ by 5 eV. The sphere's plasmon needs ε₁ near −3.5 and a small ε₂.", "From 0.47 eV to 1.08 eV, ε₁ is negative for one polarisation and positive for another, and that is the widest of several such stretches. But to count as hyperbolic it has to be larger in size than ε₂ in both, and no such range is 0.05 eV wide. Within that stretch it comes nearest at 0.68 eV, where ε is −32 + 39i across c and 20 + 15i along c."]}, "run_times": {"this_property": ["r²SCAN single point with independent-particle optics (8 atoms, 384 k-points, 62 empty bands, k·p interpolation between the k-points): 7.2 min on 4 vCPUs (Intel Xeon)."]}}